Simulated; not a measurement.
{"formula": "CsYHgSe3", "space_group": "Cmcm", "property": "an insulator's band gap by Slater's half-occupation idea, a semilocal stand-in for GW", "method": {"name": "the DFT-1/2 method, starting from the crystal as relaxed in r²SCAN+rVV10", "program": "VASP 6.6.1; Quantum ESPRESSO 7.5 for the free atoms' tabulated potentials", "run_in": "PBEsol-1/2", "in_general": "Ferreira, Marques and Teles's method (2008) adds to PBEsol the change in an atom's potential on losing half an electron, cut off to give the widest gap. It is self-consistent, without spin–orbit coupling. Against Tran and Blaha's measured gaps (2017), ours average 0.3 eV too wide for 32 semiconductors (at worst 1.0), and too narrow for five wide-gap oxides (0.5), seven wide-gap halides (1.0), and copper(I) oxide and halides (0.9). Quantum ESPRESSO's atomic code gives that change in the potential, and VASP the levels. Our own scripts trim the change, add it to the PAW data, choose the shells and radii, and find the band edges.", "caveats": ["Its base functional and its rule for d shells were kept here partly because the alternatives overshot measured gaps further, and this crystal may have been among those compared."]}, "caution": "Some of these results are doubtful; see the notes after them.", "values": {"band_gap_in_PBEsol-1/2_in_eV": 2.52, "excess_of_the_least_direct_gap_over_the_band_gap_in_PBEsol-1/2_in_eV": 0}, "structure": {"cell": {"a": 4.237, "b": 15.836, "c": 11.044}, "sites": [["Cs", "4c", 0, 0.2563, 0.25], ["Y", "4a", 0, 0, 0], ["Hg", "4c", 0, 0.549, 0.25], ["Se", "4c", 0, 0.9401, 0.25], ["Se", "8f", 0, 0.3777, 0.5401]], "relaxed_in": "r²SCAN+rVV10", "starting_structure": "a measured one from the Crystallography Open Database"}, "notes_on_the_results": {"notes": ["Band gap in PBEsol-1/2, by VASP, on the structure that r²SCAN+rVV10 gave: 2.52 eV, direct, at Γ.", "In plain PBEsol, the valence top's projection on the atoms' orbitals is 89% Se p. Half an electron was taken from Se 4p.", "The radius was scanned on a coarser k-mesh, where plain PBEsol gives a gap of 1.37 eV. With Se 4p's potential cut off at 1.66, 1.94 and 2.27 Å, the gap is 2.30, 2.51 and 2.42 eV, so 2.00 Å was taken, at the peak of a curve through those.", "With the correction, Hg 5d holds 14% of the top on that mesh, short of the quarter from which a shell is corrected. Correcting it too would give 2.73 eV there, in place of 2.52. That threshold is only a convention, and a like crystal may fall on its other side.", "With the correction, the projection is 83% Se p and 14% Hg d at the valence top, and 37% Hg s, 35% Se p and 16% Se s at the conduction bottom. Only 56% of the bottom projects on the atoms' orbitals, so much of it lies outside their spheres, which those shares don't show.", "Band gap in r²SCAN+rVV10 itself, by our DFT code in the ground state: 1.84 eV, direct, at Γ."]}, "run_times": {"this_calculation": ["VASP, PBEsol-1/2 ground state and band-edge search, with the coarser runs that choose the correction (12 atoms, 24 k-points): 4.3 min on 16 vCPUs (Intel Xeon)."]}}